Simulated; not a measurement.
{"material": "amorphous SiO₂/largely crystalline HfO₂ with an oxide layer of 75% Nd and 25% Dy", "family": "dipole layers between amorphous silica and largely crystalline hafnia", "design": {"dopant": "Dy", "codopant": "Nd", "share": 75}, "added_cations_1e14_per_cm2": {"Dy": 1.81, "Nd": 5.44}, "method": "Learned potentials made this structure. NEP89 quenched the two films, and PET-MAD relaxed them, and then, with every mass set to 25 u, melted the middle of the stack at 5000 K, held it at 3200 K for 4.5 ps, cooled it to 1400 K in 9 ps and then to 100 K, and relaxed it. r²SCAN in our DFT code at 500 eV (PAW, Γ point, dipole correction) then relaxed it for up to 12 steps, towards 0.12 eV/Å. Atoms tagged 0 stayed where the potentials put them, and those tagged 2 moved as one body. The undoped stacks' and crystalline oxides' values were calculated beforehand in our DFT code, with the same PAW files. A threshold shift is the vacuum step of a blank, which is the same stack with a layer of HfO₂, less this stack's. The learned potential is poor for open 4f shells, so it melted Y in place of Dy, and only the DFT relaxation tells the two apart. There Dy is trivalent, with its 4f electrons held in the core, so their levels are left out of the gap. The learned potential is poor for open 4f shells, so it melted La in place of Nd, and only the DFT relaxation tells the two apart. There Nd is trivalent, with its 4f electrons held in the core, so their levels are left out of the gap.", "check_against_measurements": "This method missed its check: for six elements, differences between mean shifts were 0.32 V off, where 0.25 was allowed and predicting no change gives 0.44. That supports a large change's direction, and not its size. The other quantities are unchecked. Measured with Dy alone, in other stacks: about −0.25 V from a 1 nm cap, of which an unknown share reached the interface (Van Elshocht et al., Journal of Vacuum Science and Technology B 27, 209, 2009). No measured shift was compared for Nd.", "limits": "There is no silicon channel, gate metal or fixed charge, and the layer was put at the interface by hand. The potentials have no explicit long-range electrostatics. PET-MAD's energies favour large dipoles more than r²SCAN's do, so it probably exaggerates differences between layers. The slab's free faces can set its gap. The melt's height is fixed by an assumed volume for each oxide, which the added thickness mostly repeats.", "note": "This is one small glass. Its step scatters from glass to glass by 0.6 to 1.2 V, depending on the layer, so only the mean of many is a prediction. A state's shares are as our DFT code divides it among the atoms, and another division would give other shares.", "caution": "Some of these results are doubtful; see the notes after them.", "zero_of_the_shifts": "The blank only adds HfO₂ to HfO₂, which should shift nothing, yet its vacuum step lies 0.26 ± 0.05 V from that of the stack with no layer, for an unknown cause. So the zero of these shifts is unsure by about that much, and those from the blank were mostly more negative than the measured ones.", "threshold_shift_of_all_cells_V": {"mean": -0.584, "standard_error": 0.072, "cells": 128, "mean_from_the_stack_with_no_layer": -0.319}, "r2SCAN": {"vacuum_step_hafnia_less_silica_eV": -0.773, "slab_gap_eV": 3.68, "highest_filled_state_shares": {"Si": 0.0, "O": 0.94, "Hf": 0.05, "Nd": 0.0, "Dy": 0.0}, "lowest_empty_state_shares": {"Si": 0.02, "O": 0.39, "Hf": 0.06, "Nd": 0.52, "Dy": 0.0}, "threshold_shift_V": -1.159, "largest_force_left_eV_per_angstrom": 0.056, "dopants": {"Dy": {"effective_coordination_number": 6.04, "oxygen_bond_angstrom": 2.292, "share_of_its_oxygens_on_Si": 0.36, "share_of_its_oxygens_on_Hf": 0.64}, "Nd": {"effective_coordination_number": 5.37, "oxygen_bond_angstrom": 2.402, "share_of_its_oxygens_on_Si": 0.52, "share_of_its_oxygens_on_Hf": 0.56}}, "Si_O_Si_bridges": 40, "oxygens_on_one_Si": 16, "O_O_bonds": 0}, "structure_from_the_learned_potentials": {"cell_angstrom": [10.5, 10.5, 29.0], "elements": "Si O O O O Si Si O O O Si O Si O O Si Si O Si Si O O O O O O O Si O O Si O O O O O O O Si O Si Si O O Si O Si O O O O Si O O O O Si O O O Si O O Si O O Si O O Si Si Si O Hf Hf O O O O O O O O Hf O Hf O O O O O Hf O Hf O Hf O O O O O Hf Hf O O Hf Hf O O O O O Hf Hf O O O O Hf Hf O O O O Hf Hf O O O O Hf Hf O O Hf Hf O Hf Hf O O O Hf O Nd Nd Nd O Dy O O Dy O O Nd O Nd Nd O O O O O O", "tags": "00000101101101110010101010110010110000110110010101101101111000011010010022122212111111222121212112212111221211122211112212211211122222211221221111111111111111111111", "positions_angstrom": [[2.89, 8.423, 5.619], [7.888, 6.806, 5.967], [8.286, 2.009, 6.945], [9.665, 8.575, 5.471], [4.387, 8.602, 5.043], [9.422, 6.284, 11.827], [6.776, 9.222, 8.5], [4.179, 3.61, 9.57], [1.907, 7.39, 12.158], [8.072, 8.752, 7.636], [1.61, 2.348, 19.075], [10.438, 6.076, 10.457], [1.938, 3.24, 6.686], [7.177, 0.044, 9.323], [8.437, 4.112, 18.058], [9.308, 5.153, 9.679], [1.843, 8.073, 8.16], [3.144, 2.26, 6.206], [5.472, 8.204, 13.867], [1.388, 6.0, 6.16], [5.918, 2.003, 10.4], [4.971, 0.527, 5.453], [7.197, 0.308, 11.97], [1.742, 9.541, 5.261], [7.644, 4.914, 14.442], [8.966, 5.626, 8.155], [9.109, 7.9, 11.797], [8.146, 3.392, 14.475], [0.643, 9.047, 7.619], [0.4, 2.81, 6.381], [0.132, 2.257, 9.828], [2.182, 4.626, 5.923], [5.415, 8.776, 16.532], [9.281, 3.241, 15.653], [7.006, 9.18, 5.208], [5.868, 2.868, 5.898], [1.496, 6.551, 7.692], [10.315, 5.756, 5.863], [10.178, 1.77, 12.823], [6.364, 8.07, 9.582], [8.16, 8.385, 6.042], [6.331, 0.461, 10.667], [8.767, 2.573, 13.152], [10.125, 0.452, 5.991], [8.85, 5.644, 6.532], [1.626, 2.7, 10.428], [0.329, 9.528, 6.081], [1.818, 8.087, 9.761], [4.987, 1.571, 7.957], [9.734, 3.578, 9.592], [10.178, 1.363, 11.161], [9.874, 1.693, 6.963], [8.269, 5.391, 10.957], [4.075, 7.323, 10.534], [2.157, 7.042, 5.183], [5.822, 7.966, 12.29], [5.316, 8.316, 10.81], [2.446, 5.332, 10.35], [1.492, 5.703, 19.452], [5.635, 9.435, 7.373], [4.702, 1.822, 6.364], [6.578, 3.609, 8.259], [3.113, 8.473, 7.236], [2.531, 6.914, 10.755], [5.025, 9.937, 10.718], [1.97, 3.516, 8.271], [2.591, 3.841, 9.718], [10.328, 1.296, 8.447], [8.047, 4.34, 6.067], [5.431, 2.722, 9.048], [7.188, 3.207, 6.789], [5.518, 9.542, 5.76], [3.477, 2.035, 22.129], [10.477, 0.565, 23.522], [8.208, 7.187, 18.99], [6.973, 2.035, 22.134], [5.222, 4.522, 23.899], [5.228, 6.964, 23.95], [7.487, 7.081, 17.029], [5.229, 9.772, 23.895], [4.261, 9.264, 14.121], [4.986, 6.781, 14.495], [7.99, 0.464, 16.316], [0.048, 9.855, 19.78], [5.091, 0.579, 19.674], [10.225, 4.71, 19.646], [10.474, 4.563, 21.942], [10.471, 7.286, 22.137], [10.482, 9.814, 21.938], [4.851, 8.439, 20.172], [1.73, 9.769, 23.893], [5.169, 7.754, 18.252], [3.474, 4.564, 21.943], [5.027, 2.077, 18.201], [10.475, 2.038, 22.136], [7.107, 4.258, 19.638], [7.038, 1.78, 18.572], [3.475, 7.284, 22.139], [8.723, 4.522, 23.897], [6.792, 2.535, 14.752], [6.979, 7.282, 22.131], [3.664, 9.866, 15.959], [0.403, 9.844, 16.016], [9.896, 6.46, 18.204], [1.729, 1.711, 23.945], [3.478, 0.565, 23.52], [3.423, 9.88, 19.865], [8.721, 6.967, 23.957], [1.101, 5.787, 16.076], [9.108, 0.687, 19.273], [8.746, 3.241, 20.384], [3.481, 9.809, 21.938], [6.975, 5.816, 23.526], [8.723, 3.152, 22.424], [5.334, 3.33, 20.266], [6.855, 8.962, 14.408], [3.771, 6.458, 17.788], [1.656, 0.771, 19.51], [6.974, 0.567, 23.524], [8.725, 8.402, 22.422], [1.735, 8.694, 20.268], [1.723, 4.519, 23.898], [8.729, 9.775, 23.89], [2.077, 0.489, 15.385], [7.467, 9.03, 16.358], [1.724, 8.4, 22.421], [8.862, 8.703, 20.267], [7.054, 9.118, 18.53], [4.593, 1.068, 16.586], [5.223, 1.716, 23.952], [5.224, 3.154, 22.424], [5.228, 8.4, 22.423], [1.719, 6.961, 23.951], [6.976, 9.812, 21.941], [10.47, 5.815, 23.527], [7.196, 0.117, 19.816], [1.654, 3.303, 20.361], [1.726, 3.153, 22.422], [3.472, 5.814, 23.529], [8.589, 5.748, 20.273], [8.723, 1.715, 23.951], [6.976, 4.56, 21.942], [8.909, 2.114, 17.532], [0.292, 3.012, 18.342], [9.337, 6.038, 15.723], [0.183, 9.222, 11.656], [2.463, 6.467, 14.39], [0.305, 9.144, 17.93], [1.564, 7.209, 17.839], [1.981, 8.448, 15.836], [3.409, 9.153, 18.019], [7.587, 0.59, 13.984], [10.004, 5.903, 13.262], [9.372, 8.574, 15.582], [3.619, 4.901, 19.586], [0.918, 2.539, 13.403], [5.444, 4.645, 15.525], [1.554, 2.819, 15.577], [0.014, 1.142, 16.732], [5.539, 3.95, 17.775], [2.965, 2.701, 18.244], [6.302, 6.242, 19.228], [9.937, 0.252, 13.462], [3.302, 4.337, 14.917]]}, "structure_after_r2SCAN": {"cell_angstrom": [10.5, 10.5, 29.0], "elements": "Si O O O O Si Si O O O Si O Si O O Si Si O Si Si O O O O O O O Si O O Si O O O O O O O Si O Si Si O O Si O Si O O O O Si O O O O Si O O O Si O O Si O O Si O O Si Si Si O Hf Hf O O O O O O O O Hf O Hf O O O O O Hf O Hf O Hf O O O O O Hf Hf O O Hf Hf O O O O O Hf Hf O O O O Hf Hf O O O O Hf Hf O O O O Hf Hf O O Hf Hf O Hf Hf O O O Hf O Nd Nd Nd O Dy O O Dy O O Nd O Nd Nd O O O O O O", "tags": "00000101101101110010101010110010110000110110010101101101111000011010010022122212111111222121212112212111221211122211112212211211122222211221221111111111111111111111", "positions_angstrom": [[2.89, 8.423, 5.619], [7.888, 6.806, 5.967], [8.286, 2.009, 6.945], [9.665, 8.575, 5.471], [4.387, 8.602, 5.043], [9.572, 6.212, 11.796], [6.776, 9.222, 8.5], [4.179, 3.59, 9.556], [1.999, 7.31, 12.114], [8.072, 8.752, 7.636], [1.474, 1.94, 18.76], [10.524, 5.984, 10.393], [1.938, 3.24, 6.686], [7.13, 0.052, 9.308], [8.256, 3.753, 17.737], [9.335, 5.105, 9.664], [1.843, 8.073, 8.16], [3.144, 2.26, 6.206], [5.308, 7.916, 13.661], [1.388, 6.0, 6.16], [5.854, 1.953, 10.408], [4.971, 0.527, 5.453], [7.015, 0.134, 11.941], [1.742, 9.541, 5.261], [7.618, 4.662, 14.248], [8.966, 5.626, 8.155], [9.319, 7.818, 11.841], [8.106, 3.14, 14.325], [0.643, 9.047, 7.619], [0.4, 2.81, 6.381], [0.123, 2.19, 9.833], [2.182, 4.626, 5.923], [5.256, 8.331, 16.26], [9.281, 2.956, 15.443], [7.006, 9.18, 5.208], [5.868, 2.868, 5.898], [1.496, 6.551, 7.692], [10.315, 5.756, 5.863], [10.14, 1.574, 12.746], [6.396, 8.016, 9.512], [8.16, 8.385, 6.042], [6.216, 0.389, 10.626], [8.694, 2.322, 12.988], [10.125, 0.452, 5.991], [8.85, 5.644, 6.532], [1.621, 2.637, 10.41], [0.329, 9.528, 6.081], [1.762, 8.067, 9.762], [4.987, 1.571, 7.957], [9.716, 3.513, 9.604], [10.212, 1.189, 11.098], [9.874, 1.693, 6.963], [8.354, 5.37, 10.974], [4.028, 7.252, 10.242], [2.157, 7.042, 5.183], [5.711, 7.72, 12.095], [5.261, 8.211, 10.654], [2.453, 5.245, 10.391], [1.36, 5.32, 19.22], [5.635, 9.435, 7.373], [4.702, 1.822, 6.364], [6.578, 3.609, 8.259], [3.113, 8.473, 7.236], [2.531, 6.844, 10.674], [4.929, 9.832, 10.579], [1.97, 3.516, 8.271], [2.59, 3.778, 9.723], [10.328, 1.296, 8.447], [8.047, 4.34, 6.067], [5.436, 2.709, 9.052], [7.188, 3.207, 6.789], [5.518, 9.542, 5.76], [3.34, 1.612, 21.79], [10.339, 0.142, 23.183], [8.062, 6.772, 18.695], [6.835, 1.612, 21.794], [5.084, 4.099, 23.56], [5.09, 6.54, 23.611], [7.385, 6.68, 16.726], [5.091, 9.349, 23.556], [4.098, 8.981, 13.849], [4.806, 6.467, 14.231], [7.877, 0.065, 16.155], [-0.11, 9.45, 19.464], [4.925, 0.192, 19.337], [10.095, 4.355, 19.365], [10.336, 4.14, 21.603], [10.334, 6.863, 21.798], [10.344, 9.391, 21.599], [4.711, 8.061, 19.872], [1.592, 9.346, 23.554], [5.002, 7.335, 17.983], [3.336, 4.14, 21.604], [4.907, 1.691, 17.862], [10.337, 1.614, 21.797], [6.952, 3.861, 19.316], [6.889, 1.432, 18.307], [3.337, 6.861, 21.8], [8.585, 4.099, 23.558], [6.764, 2.284, 14.66], [6.842, 6.859, 21.791], [3.497, 9.468, 15.697], [0.252, 9.511, 15.758], [9.77, 6.07, 17.935], [1.591, 1.288, 23.606], [3.34, 0.142, 23.181], [3.267, 9.487, 19.547], [8.583, 6.544, 23.618], [0.994, 5.288, 15.921], [8.936, 0.283, 19.006], [8.618, 2.83, 20.035], [3.343, 9.386, 21.599], [6.838, 5.393, 23.187], [8.586, 2.729, 22.085], [5.172, 2.921, 19.931], [6.689, 8.692, 14.196], [3.607, 6.032, 17.551], [1.508, 0.369, 19.192], [6.836, 0.144, 23.185], [8.587, 7.979, 22.082], [1.587, 8.291, 19.936], [1.585, 4.096, 23.559], [8.591, 9.352, 23.55], [1.95, 0.158, 15.225], [7.317, 8.632, 16.112], [1.587, 7.977, 22.082], [8.743, 8.268, 19.946], [6.897, 8.709, 18.261], [4.52, 0.604, 16.313], [5.085, 1.292, 23.613], [5.086, 2.731, 22.085], [5.09, 7.977, 22.084], [1.581, 6.538, 23.612], [6.838, 9.389, 21.602], [10.332, 5.392, 23.188], [7.013, -0.269, 19.52], [1.599, 2.887, 20.038], [1.588, 2.73, 22.083], [3.334, 5.391, 23.19], [8.434, 5.345, 19.982], [8.585, 1.292, 23.612], [6.838, 4.137, 21.603], [8.78, 1.75, 17.335], [0.156, 2.649, 18.075], [9.272, 5.746, 15.517], [0.447, 9.123, 11.746], [2.271, 6.017, 14.197], [0.156, 8.742, 17.632], [1.445, 6.819, 17.606], [1.805, 8.041, 15.504], [3.231, 8.712, 17.725], [7.569, 0.319, 13.906], [10.214, 5.725, 13.189], [9.226, 8.211, 15.312], [3.458, 4.412, 19.23], [0.867, 2.367, 13.305], [5.36, 4.358, 15.251], [1.423, 2.572, 15.48], [-0.124, 0.787, 16.51], [5.338, 3.583, 17.436], [2.797, 2.3, 17.872], [6.147, 5.825, 18.915], [9.932, 0.052, 13.4], [3.227, 3.97, 14.731]]}, "notes_on_the_results": {"known_limit": "Where our DFT code holds a lanthanide's 4f shell in the core, it uses pslibrary's PAW files with an added f projector. That projector was set by agreement with VASP, so a repeat in VASP isn't wholly independent. "}, "run_times": ["melt and quench of 2 cells with the learned potential PET-MAD, 64 runs (164 atoms): 2,217 to 6,336 s each on 4 vCPUs (AMD EPYC, Intel Xeon).", "r²SCAN relaxation in our DFT code, 128 runs (164 atoms): 153 to 1,060 s each on 16 vCPUs (AMD EPYC, Intel Xeon).", "HSE06 single point in our DFT code, 4 runs (164 atoms): 430 to 1,171 s each on 16 vCPUs (AMD EPYC, Intel Xeon)."]}